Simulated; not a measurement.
{"formula": "HfCrIn5", "space_group": "P4/mmm", "property": "relaxed structure and formation energy", "method": {"name": "r²SCAN", "program": "dft", "known_error": "On magnetic metals in our tests, it missed measured formation enthalpies by 0.08 eV per atom and volumes by 2% on average. Its competing phases and elements may have used any of our builds. Put on one zero, their energies agreed within 0.13 meV per atom in nine of ten, but about one magnetic run in fifty ended in another state."}, "notes": ["A learned potential took the relaxation's first steps, and DFT finished it. No distortion of lower symmetry was looked for, except any that an order of spins or orbitals brings, so the crystal may be unstable against one.", "The values with spin–orbit coupling rest on a further run, with no atom moved and the spins started along c. All the others leave it out.", "The hull is built from a list of measured and predicted phases of these elements, in the same method. Most of those were relaxed by a learned potential and then loosely by DFT, which in a few left the potential's cell as it was.", "In our tests the cohesive energies of 22 transition metals missed by 0.4 eV per atom on average, and a compound carries its elements' errors in proportion.", "The states at the Fermi level are averaged over about 0.1 eV.", "A label such as In1 counts that element's sites, in the structure's order.", "Our list of phases has no other structure of this formula, so none was compared.", "r²SCAN puts the magnetic metals Cr, Fe and Co too low in energy beside many of their compounds, so one that has been made can seem unstable, most of all where that element is among its competing phases. In our tests, the formation energies of CoSb, Co₂P, Zr₂Co, HfCo₂, FeGe, FeSi and Cr₃Si lay about 0.1 to 0.2 eV per atom above measured ones, but those of Pt's alloys with Cr or Fe (CrPt₃, FePt, FePt₃ and Fe₃Pt) lay about as far below.", "r²SCAN can give a metal moments that are too large, or that the real one lacks, and can choose the wrong order."], "caution": "Some of these results are doubtful; see the notes after them.", "structure": {"cell": {"a": 4.514, "c": 7.661}, "sites": [["Hf", "1a", 0, 0, 0], ["Cr", "1b", 0, 0, 0.5], ["In", "1c", 0.5, 0.5, 0], ["In", "4i", 0, 0.5, 0.2881]], "relaxed_in": "r²SCAN", "before_relaxation": {"source": "a guess, made by putting other elements into a known structure and scaling its cell", "space_group": "P4/mmm", "cell": {"a": 4.647, "c": 7.181}, "sites": [["Hf", "1a", 0, 0, 0], ["Cr", "1b", 0, 0, 0.5], ["In", "1c", 0.5, 0.5, 0], ["In", "4i", 0, 0.5, 0.2974]]}}, "values": {"formation_energy_eV_per_atom": -0.04, "energy_above_hull_meV_per_atom": 85, "cohesive_energy_eV_per_atom": 3.16, "band_gap_eV": 0.0, "states_at_fermi_level_per_eV_per_atom": 0.35, "unenhanced_sommerfeld_coefficient_mJ_per_K2_per_mol_of_atoms": 0.84, "density_g_per_cm3": 8.56, "volume_Å3_per_atom": 22.3, "magnetic_order": "antiferromagnetic", "kind_of_order_is_decided_in_this_method": false, "net_moment_μB_per_formula_unit": 0.0, "formation_energy_with_spin_orbit_eV_per_atom": -0.044, "band_gap_with_spin_orbit_eV": 0.0, "states_at_fermi_level_with_spin_orbit_per_eV_per_atom": 0.35, "dimensions_of_bonding": 3, "is_polar": false, "nearest_neighbours_Å": {"Cr–In": 2.78, "Hf–In": 3.16, "In–In": 3.16}, "neighbours": {"Hf": "12 In (8 at 3.16 and 4 at 3.19 Å) [cuboctahedron]", "Cr": "8 In at 2.78 Å [cube]", "In1": "8 In at 3.16 Å and 4 Hf at 3.19 Å [cuboctahedron]", "In2": "2 Cr at 2.78 Å (109° apart), 2 Hf at 3.16 Å and 7 In (2 at 3.16, 4 at 3.19 and 1 at 3.25 Å)"}, "shortest_distances_of_other_pairs_Å": {"Hf–Cr": 3.83}, "lowest_mixture_of_other_formulas": [{"formula": "Hf2In5", "space_group": "P4/mbm", "share_of_atoms": 0.5, "formation_energy_eV_per_atom": -0.251, "structure_is_from": "the Materials Project"}, {"formula": "In", "share_of_atoms": 0.357}, {"formula": "Cr", "share_of_atoms": 0.143}], "energy_above_that_mixture_meV_per_atom": 85}, "notes_on_the_results": {"notes": ["The formation energy is relative to hcp Hf, antiferromagnetic bcc Cr and tetragonal In.", "The magnetic order is undecided, since the lowest states are too close to rank with confidence.", "Against the structure on which the magnetic orders were first compared, the lowest one's relaxation strains the crystal by up to 3.7%."]}, "run_times": {"relaxation_and_ground_state": ["The learned potential PET-OMat, first guess at the structure, which DFT may not use (7 atoms): 7 s on 4 vCPUs (AMD EPYC).", "r²SCAN single point, 9 runs (spin-polarised): from 7 s (7 atoms, 64 k-points) to 29 s (14 atoms, 144 k-points, light settings) on 4 vCPUs (AMD EPYC), summing to 2.5 min.", "r²SCAN single point, 4 runs (spin-polarised): from 13 s (14 atoms, 144 k-points, light settings) to 32 s (28 atoms, 96 k-points, light settings) on 16 vCPUs (AMD EPYC), summing to 84 s.", "r²SCAN relaxation, 3 runs (spin-polarised): from 14 s (7 atoms, 256 k-points, 7 steps) to 34 s (14 atoms, 128 k-points, 8 steps) on 16 vCPUs (AMD EPYC), summing to 79 s.", "r²SCAN single point with band energies (14 atoms, 288 k-points, bands at 102 k-points, spin-polarised): 40 s on 16 vCPUs (AMD EPYC).", "r²SCAN single point with density of states (14 atoms, 98 k-points, 784-point k-mesh for the density of states, spin-polarised): 25 s on 16 vCPUs (AMD EPYC).", "r²SCAN+SOC single point with density of states (14 atoms, 98 k-points, 784-point k-mesh for the density of states): 74 s on 16 vCPUs (AMD EPYC).", "Together these used 91 vCPU-minutes."]}}